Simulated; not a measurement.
{"formula": "Pd6AgAu", "space_group": "P4/mmm", "property": "optical response and colour of a metal", "method": {"name": "r²SCAN", "program": "dft", "known_error": "In our tests on 21 metals, its reflectance near 633 nm missed the measured one by 4 percentage points in the median, but by 19 to 28 in copper, TiN and AuAl₂, and in an earlier test by 38 in VN."}, "notes": ["The spectrum is that of independent particles, without local fields or spin–orbit coupling. The free electrons' damping isn't calculated, but taken as 0.1 eV. The transitions between bands are smeared by 0.1 eV, and their lifetimes, which would smooth peaks and dips, are left out.", "A reflectance is a flat surface's at normal incidence, and the colour is that of its mirror reflection in daylight. They and ε are means over polarisations. The film is free-standing and has that mean ε, and the sunlight is AM1.5G. The sphere is far smaller than the wavelength, and a value for a range is a mean over photon energy.", "These are the figures of the magnetic order that is given, and can change much with that order. The plasma energy and colour can be far off if the moments are false.", "The lowest plasmon is taken as the first energy at which ε₁ rises through zero with an ε₂ under 2, or under 5 if that zero is sharp."], "caution": "The crystal's structure or ground state is in some doubt; see the notes after the results.", "structure": {"cell": {"a": 3.947, "c": 7.958}, "sites": [["Pd", "1a", 0, 0, 0], ["Pd", "1b", 0, 0, 0.5], ["Pd", "4i", 0, 0.5, 0.2492], ["Ag", "1c", 0.5, 0.5, 0], ["Au", "1d", 0.5, 0.5, 0.5]], "relaxed_in": "r²SCAN", "starting_structure": "a calculated one from the Alexandria database"}, "values": {"unscreened_plasma_energy_of_free_electrons_eV": 5.92, "least_unscreened_plasma_energy_over_polarisations_eV": 5.75, "polarisation_of_plasmon_and_onset": "none, as they are those of the mean ε", "lowest_plasmon_eV": null, "interband_onset_eV": null, "reflectance_percent": {"450 nm": 60, "550 nm": 64, "633 nm": 66, "650 nm": 67}, "permittivity_at_633_nm": {"ε1": -11, "ε2": 17}, "interband_ε2": {"0.5 eV": 60, "0.75 eV": 38, "1 eV": 32, "1.25 eV": 26, "1.5 eV": 23, "2 eV": 16, "3 eV": 9.6, "5 eV": 4.8}, "plasmonic_quality_−ε1/ε2_at_633_nm": 0.64, "colour_CIELAB": {"L*": 84, "a*": 0, "b*": 4, "C*": 4}, "sunlight_absorbed_by_an_opaque_piece_percent": 29, "daylight_through_a_10_nm_film_percent": 26, "width_of_hyperbolic_range_eV": 0.0, "absorption_of_a_small_sphere_in_water_um2_per_um3": {"400 to 700 nm": 19, "700 to 1350 nm": 4.0}, "mean_interband_ε2_from_800_to_2500_nm": 33}, "ground_state": {"method": "r²SCAN", "program": "dft", "energy_above_hull_meV_per_atom": 9, "magnetic_order": "ferromagnetic", "kind_of_order_is_decided_in_this_method": false}, "notes_on_the_results": {"notes": ["The free electrons' plasma energy is 5.92 eV (6.0 across c and 5.7 along c). The mean ε₁ first rises through zero at 7.35 eV, but with an ε₂ of 2.2 that is too damped to count as a plasmon. With such a loss a zero counts only if its width is under a fifth of its energy, and this one's width is 4.64 eV. The mean ε has no plasmon up to 24 eV.", "The mean ε₂ of the transitions between bands is already over 1 at 0.3 eV, the lowest energy that is looked at, so no onset is given.", "The absorption of a small sphere of it in water has no strong, clear peak between 0.5 and 5 eV, but rises to 103 μm² per μm³ by 5 eV. The sphere's plasmon needs ε₁ near −3.5 and a small ε₂.", "The remaining notes are on the crystal's structure and ground state.", "The magnetic order is undecided, since the lowest states are too close to rank with confidence. DFT often gives a metal weak moments that the real one lacks, so this one's may not be real."]}, "run_times": {"this_property": ["r²SCAN single point with independent-particle optics (8 atoms, 810 k-points, 405-point k-mesh for the optics, 144 bands, k·p interpolation between the k-points, spin-polarised): 3.1 min on 4 vCPUs (AMD EPYC)."]}}